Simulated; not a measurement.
{"formula": "CuCl", "space_group": "F-43m", "property": "the optical frequencies, with the atoms that move in each", "method": {"name": "lattice dynamics at Γ, starting from the crystal as relaxed in rVV10", "program": "VASP 6.6.1", "run_in": "rVV10", "as_run": ["VASP calculated the vibrations at Γ from displacements in rVV10, for the relaxed crystal."], "in_general": "The harmonic frequencies at the zone centre of the primitive cell are calculated in the ground state's own method and magnetic order, for a metal or an insulator. They leave out the longitudinal shift, anharmonicity and the rest of the zone, so they can't show that a crystal is stable. Against 15 or more crystals' measurements, r²SCAN's and HSE06's highest frequency was typically 2 or 3% off, more if soft. Our DFT code gives the force constants, or VASP the forces on displaced atoms, from which our own scripts take them. The scripts impose the crystal's symmetry and the acoustic sum rule, and find the modes."}, "notes": ["VASP calculated the vibrations at Γ from displacements in rVV10, for the relaxed crystal."], "values": {"lowest_optical_vibration_at_Γ_in_cm⁻¹": 137, "highest_vibration_at_Γ_without_the_longitudinal_shift_in_cm⁻¹": 137}, "structure": {"cell": {"a": 5.433}, "sites": [["Cu", "4a", 0, 0, 0], ["Cl", "4c", 0.25, 0.25, 0.25]], "relaxed_in": "rVV10", "starting_structure": "a measured one from the Crystallography Open Database"}, "notes_on_the_results": {"notes": ["Optical vibrations at Γ in cm⁻¹: 137 (×3). Its kinetic energy is 64% Cl and 36% Cu. In a polar crystal these are the transverse frequencies.", "Each element's frequency in cm⁻¹, if one of its atoms moved in every primitive cell, all in step, with the other atoms held, as a root mean square over sites and directions: Cu 82 and Cl 110. That leaves out the forces between an atom and its own copies, the nearest 3.8 Å away, so an atom that moved alone could be far faster. The root mean square of all the frequencies at Γ, with the three acoustic ones as zero, is 97 cm⁻¹."]}, "run_times": {"this_calculation": ["VASP, rVV10 forces in one displaced cell for Γ phonons, 4 runs (2 atoms, 1,024 k-points): 32 to 61 s each on 16 vCPUs, summing to 3.2 min."]}}